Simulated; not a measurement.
{"formula": "Tm", "space_group": "P6_3/mmc", "property": "relaxed structure and ground state", "method": {"name": "revPBE+D3", "program": "our DFT code", "in_general": "The crystal is relaxed with density functional theory in our DFT code, a plane-wave PAW code, using revPBE+D3, with spin. That is revPBE, a GGA functional, with the D3(BJ) correction for dispersion forces. DFT starts from a learned potential's guess (PET-MAD or PET-OMat) where that lies near the starting structure, and from the starting structure too where the guess goes far. A few collinear magnetic orders are tried wherever a moment survives, and the relaxation keeps the starting symmetry unless such an order lowers it. All this is at 0 K, for perfectly ordered crystals, without zero-point energy, spin–orbit coupling or a Hubbard U.", "caveats": ["Holding 4f in the core can leave false steps in formation energy against La and Lu, which keep it in the valence. We haven't measured them in revPBE+D3. A frozen 4f shell overstates the lanthanides' contraction. In our r²SCAN tests against measured cells, insulators' volumes were typically 2% too large with Pr or Nd and 1 to 2% too small with Dy to Tm, against 0.5% too large with Y, La or Lu.", "Our PAW files hold the 4f electrons of Tm in the core, as those of a trivalent ion, so its 4f moments and levels are left out unless a method treats that shell by name."]}, "notes": ["Tm is calculated as trivalent, with its 4f electrons held in the core, so their moment and levels are left out. Its PAW file is pslibrary's, regenerated by Quantum ESPRESSO 7.5's atomic code with an added f projector that was set by agreement with VASP.", "Holding 4f in the core can leave false steps in formation energy against La and Lu, which keep it in the valence. We haven't measured them in revPBE+D3. A frozen 4f shell overstates the lanthanides' contraction. In our r²SCAN tests against measured cells, insulators' volumes were typically 2% too large with Pr or Nd and 1 to 2% too small with Dy to Tm, against 0.5% too large with Y, La or Lu."], "values": {"volume_Å3_per_atom": 29.16, "density_g_per_cm3": 9.62, "formation_energy_eV_per_atom": 0.0, "band_gap_eV": 0.0, "magnetic_order_without_4f_moments": "none"}, "structure": {"cell": {"a": 3.513, "c": 5.456}, "sites": [["Tm", "2c", "1/3", "2/3", 0.25]], "relaxed_in": "revPBE+D3", "starting_structure": "a measured one from the Crystallography Open Database", "before_relaxation": {"space_group": "P6_3/mmc", "cell": {"a": 3.543, "c": 5.571}, "sites": [["Tm", "2c", "1/3", "2/3", 0.25]]}}, "measured": ["Measured at an unlisted temperature: a = 3.543 Å and c = 5.571 Å (Harris and Raynor, Journal of the Less-Common Metals 17, 336, 1969; COD 1540058). The relaxed volume is 3.7% smaller."], "notes_on_the_results": {"notes": ["Relaxed Tm: space group P6_3/mmc, 2 atoms in the primitive cell, 29.16 Å³ per atom, 9.62 g/cm³", "Neighbours: Tm has 12 Tm (6 at 3.40 and 6 at 3.51 Å) [anticuboctahedron].", "Formation energy: 0.000 eV per atom, from hcp Tm (space group P6_3/mmc).", "Magnetism: no moments. No lower state came from starting with parallel or opposed spins. Tm's 4f moment is left out, since its 4f electrons are held in the core.", "Band gap (revPBE+D3): none, so it is a metal. The density of states at the Fermi level, averaged over about 0.1 eV, is 1.63 per eV per atom."]}, "run_times": {"this_calculation": ["Our DFT code, revPBE+D3 single point, 6 runs: from 2 s (2 atoms, 196 k-points, spin-polarised) to 18 s (4 atoms, 576 k-points, spin-polarised, light settings) on 4 vCPUs (AMD EPYC), summing to 50 s.", "Our DFT code, revPBE+D3 relaxation, 2 runs (2 atoms): 10 s (1,764 k-points, 6 steps) and 11 s (4,332 k-points, 4 steps) on 4 vCPUs (AMD EPYC).", "Our DFT code, revPBE+D3 single point with band energies (2 atoms, 847 k-points, bands at 300 k-points): 3 s on 4 vCPUs (AMD EPYC).", "s-dftd3, D3 dispersion energies at several volumes (2 atoms): 1 s on 4 vCPUs (AMD EPYC).", "Together these used 5.0 vCPU-minutes."]}}